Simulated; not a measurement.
{"title": "Diffusion of Pt through NbC, by Nb vacancies", "series": ["Guests in NbC, on the Nb site", "Pt in conducting carbides, on a metal's site"], "method": "Plane-wave PAW DFT in our DFT code, in a neutral periodic cell of the ideal crystal, of fixed size, at 0 K, with no zero-point energy or spin–orbit coupling. The learned potentials PET-MAD-S 1.6 and PET-OMat-S 1.0 proposed starting structures, and give none of the values. r²SCAN relaxed them with quicker settings: a 2×2×2 k-mesh, a smearing of 0.2 eV, coarser grids, larger cores for a host's late metals, and plane waves that fade out around 390 eV. r²SCAN's energies are single points at those structures, on a 5×5×5 mesh (interpolated from a coarser one) with that cutoff at 570 eV and a search for lower electronic and magnetic states, and are extrapolated from a smearing of 0.1 eV to none. PBEsol, RPBE and optB86b-vdW gave single points on the coarse mesh, with spin only where r²SCAN has moments and with those structures stretched to each one's own lattice, and take r²SCAN's correction for the mesh.", "search": "As the barrier was high, each potential led a search of its own. In the one that is kept, the potential found 34 forms and tried 233 paths between them. Over both, r²SCAN made 60 relaxations, screened the saddles that could matter by single points, and made 54 climbing-image elastic bands, from bent starts. No saddle's vibrations were calculated. The search allows one vacancy, within 5.8 Å of the guest, and at most one host atom on a wrong site, so it leaves out clusters of vacancies. This is diffusion through the perfect lattice, while in a real film grain boundaries are often much faster.", "definitions": "The migration barrier is the highest saddle of the lowest path found on which the guest can travel without end, over the defect's lowest form. The pair has to travel as a whole, so the vacancy must also get round the guest, or leave it and come back. A binding energy is positive where the two attract. The activation energies are the highest saddle over the lone guest on its site, with and without the cost of making the vacancy, and hold at low temperature while few guests are paired. But where a vacancy costs less than the binding energy, most guests on these sites are paired in equilibrium, so the one with equilibrium vacancies counts from the pair, and equals the migration barrier. Clusters aren't allowed for. A guest that prefers another sort of site has to pay that difference too. A removed host atom goes to a reservoir at either of two limits. Each is where the host meets that pure element (body-centred cubic Nb; diamond) or, if that comes first, where the other element's vacancies cost nothing. Each method has its own limits, which are named as in r²SCAN. These are outer bounds, which ignore antisites, the host's other compounds and any that the guest would form. A relaxation volume is by how much the defect would swell a free crystal, and directions are on the conventional cell's three axes.", "known_errors": "Against measurements, the main method's activation energies with equilibrium vacancies, taken at a pure element's chemical potential or midway between the two and not at these records' narrower limits, were 51% off on average (2.25 eV, and at worst 101% too high, for Mo in MoSi₂) for 10 cases in TiC, ZrC, NbC, NiAl, MoSi₂, TiSi₂, CoSi₂ and TiN, and 9 were too high. That misses our mark for the values. The other functionals erred alike. The cell's size and the search's limits explain a part. The rest, which wasn't tested, is probably that real samples are off stoichiometry, and diffuse by clusters of defects or along boundaries. So diffusion in a real film may be many decades faster. The barrier wasn't checked apart from the other terms. In tests, a final mesh 1.6 times as dense moved 9 barriers by 0.01 eV on average (0.4% of their size, and 0.03 eV at most), and 21 vacancies' formation energies by 0.03 eV on average (1.4% of their size, and 0.13 eV at most). Cells of twice the size moved 14 barriers by 0.09 eV on average (3.0% of their size, and 0.39 eV at most), and 12 vacancies' formation energies by 0.07 eV on average (2.3% of their size, and 0.29 eV at most). VASP in our DFT code's place moved 7 barriers by 0.01 eV on average (0.3% of their size, and 0.02 eV at most), and 4 vacancies' formation energies by 0.01 eV on average (0.3% of their size, and 0.02 eV at most). The search can miss a lower path or form. Of 53 routes that a test searched again, twice as hard and with other potentials, 4 ended with a saddle or a resting form over 0.1 eV lower, and 2 with one that much higher, by up to 23% of the barrier. Binding energies are less sure in proportion. The denser mesh moved 7 of them by 0.03 eV on average (9% of their size, and 0.06 eV at most), and the larger cells moved 10 by 0.04 eV (10%, and 0.14 eV at most).", "host": {"name": "NbC", "structure": "rock salt", "space_group": "Fm-3m (225)", "r²SCAN lattice constants, Å": [4.482, 4.482, 4.482], "r²SCAN bulk modulus, GPa": 311, "supercell": "128 sites, at least 12.68 Å from their images", "formation energy, eV per atom": {"r²SCAN": -0.69, "PBEsol": -0.63, "RPBE": -0.61, "optB86b-vdW": -0.65}, "r²SCAN mean Bader charges, e": {"Nb": 1.85, "C": -1.85}, "r²SCAN chemical potentials, in eV from the pure elements'": {"Nb-rich (where C vacancies cost nothing)": {"Nb": -1.32, "C": -0.06}, "C-rich": {"Nb": -1.38, "C": 0.0}}}, "values": {"migration barrier, eV": {"r²SCAN": 3.55, "PBEsol": 3.74, "RPBE": 3.32, "optB86b-vdW": 3.61}, "vacancy's formation energy, eV": {"against pure Nb": {"r²SCAN": 4.43, "PBEsol": 4.94, "RPBE": 4.22, "optB86b-vdW": 4.68}, "Nb-rich (where C vacancies cost nothing)": {"r²SCAN": 3.11, "optB86b-vdW": 3.5}, "C-rich": {"r²SCAN": 3.04, "optB86b-vdW": 3.38}}, "activation energy with equilibrium vacancies, eV": {"Nb-rich (where C vacancies cost nothing)": {"r²SCAN": 6.28, "optB86b-vdW": 6.77}, "C-rich": {"r²SCAN": 6.21, "optB86b-vdW": 6.65}}, "binding energy of the lowest pair, eV": {"r²SCAN": 0.38, "PBEsol": 0.34, "RPBE": 0.35, "optB86b-vdW": 0.34}, "activation energy at a fixed concentration of vacancies, eV": {"r²SCAN": 3.17, "PBEsol": 3.4, "RPBE": 2.97, "optB86b-vdW": 3.27}, "r²SCAN binding energy of a pair 5.49 Å apart, partly with the quicker settings, eV": -0.04, "the path's highest hop that moves the guest": {"in which": "the guest moves 1.69 Å", "its top over the lowest pair, eV": {"r²SCAN": 1.03, "PBEsol": 1.29, "RPBE": 0.99, "optB86b-vdW": 1.16}}, "directions": "That barrier is for travel in all three dimensions.", "agreement": "r²SCAN, PBEsol, RPBE and optB86b-vdW put the migration barrier from 3.32 to 3.74 eV, a spread of 12% of r²SCAN's value."}, "rates": {"about": "Each is log₁₀ of a rate in s⁻¹, as ν exp(−E/kT) with that functional's energy. ν is 3.8 THz, the frequency in a sine-shaped well of the limiting hop's r²SCAN height, length and mass. That leaves out the entropy and the number of equivalent hops, which can add two or more decades, and an error of 0.1 eV is 0.75 decades at 400 °C.", "one pair's passages over the highest saddle": {"100 °C": {"r²SCAN": -35.4, "PBEsol": -37.9, "RPBE": -32.3, "optB86b-vdW": -36.2}, "400 °C": {"r²SCAN": -14.0, "PBEsol": -15.4, "RPBE": -12.3, "optB86b-vdW": -14.5}, "800 °C": {"r²SCAN": -4.1, "PBEsol": -5.0, "RPBE": -3.0, "optB86b-vdW": -4.4}}}, "the lowest form, in r²SCAN": {"form": "The guest is on a site of Nb, 0.02 Å from its centre. Empty site: Nb (4.5 Å from the guest).", "guest's nearest atoms' distances, Å": {"C": [2.17, 2.24, 2.24, 2.24, 2.24, 2.27]}, "guest's Bader charge, e": 0.44, "guest's Bader volume, Å³": 14.3, "guest's moment, μB": 0.0, "relaxation volume, Å³": -2.9, "atoms around the guest (x y z from it, Å)": "C 2.17 0.00 0.00; C -0.02 2.24 0.00; C -0.02 0.00 2.24; C -0.02 -2.24 0.00; C -0.02 0.00 -2.24; C -2.27 0.00 0.00; Nb -0.03 2.23 2.23; Nb 0.00 -2.24 -2.24; Nb -0.02 -2.25 2.25; Nb -0.02 2.25 -2.25; Nb 2.30 -0.01 2.21; Nb 2.30 2.21 -0.01; Nb -2.28 0.01 2.23; Nb -2.28 2.23 0.01; Nb -2.28 -2.24 -0.01; Nb -2.28 -0.01 -2.24; Nb 2.30 0.00 -2.22; Nb 2.30 -2.22 0.00"}, "the highest saddle, in r²SCAN": {"on a hop in which": "an atom of Nb moves 3.29 Å and an atom of C moves 1.39 Å", "guest's nearest atoms' distances, Å": {"C": [2.04, 2.1, 2.4, 2.42]}, "guest's Bader charge, e": -0.26, "guest's Bader volume, Å³": 16.9, "guest's moment, μB": 0.0, "relaxation volume, Å³": 5.0, "atoms around the guest (x y z from it, Å)": "C -0.38 -2.00 0.01; C 0.68 1.98 0.01; C 0.67 -0.38 -2.27; C 0.67 -0.38 2.29; Nb -1.69 2.05 0.01; Nb -2.40 -1.49 -0.01; C 0.71 -2.76 0.01; Nb -1.54 -0.31 -2.44; Nb -1.54 -0.34 2.45; Nb 0.65 1.84 -2.22; Nb 0.63 1.83 2.23; C 2.94 -0.39 0.01; C -1.58 1.89 -2.24; C -1.58 1.88 2.26; Nb 2.93 1.82 0.01"}, "path": {"about": "Energies here are r²SCAN's with the quicker settings, over form A, which is the lowest with the final ones. These hops can be repeated without end, and each round advances the guest by 2.24 Å along [0 1 0] on average.", "forms": {"A": {"energy, eV": 0.0, "form": "The guest is on a site of Nb, 0.02 Å from its centre. Empty site: Nb (4.5 Å from the guest)."}, "B": {"energy, eV": 1.53, "form": "The guest is on a site of Nb, 0.66 Å from its centre. Empty or shared sites: C (1.9 Å from the guest), Nb (4.1 Å from the guest). An atom of C (1.9 Å from the guest) lies off the sites, 1.32 Å from an atom of C."}, "C": {"energy, eV": 0.33, "form": "The guest is on a site of Nb, 0.26 Å from its centre. Empty or shared sites: C (2.0 Å from the guest), Nb (3.1 Å from the guest). An atom of C (2.7 Å from the guest) lies off the sites, 1.33 Å from an atom of C."}, "D": {"energy, eV": 0.16, "form": "The guest is on a site of Nb, 0.25 Å from its centre. Empty or shared sites: C (2.0 Å from the guest), Nb (3.0 Å from the guest). An atom of C (3.1 Å from the guest) lies off the sites, 1.46 Å from an atom of C."}, "E": {"energy, eV": 0.52, "form": "The guest is on a site of Nb, 0.27 Å from its centre. Empty or shared sites: C (2.0 Å from the guest), Nb (3.0 Å from the guest). An atom of C (3.8 Å from the guest) lies off the sites, 1.48 Å from an atom of C."}, "F": {"energy, eV": 0.37, "form": "The guest is on a site of Nb, 0.24 Å from its centre. Empty or shared sites: C (2.0 Å from the guest), Nb (3.0 Å from the guest). An atom of C (3.4 Å from the guest) lies off the sites, 1.41 Å from an atom of C."}, "G": {"energy, eV": 0.43, "form": "The guest lies off the sites, 1.08 Å from the nearest. Empty or shared sites: C (1.1 Å from the guest), Nb (1.6 Å from the guest), Nb (1.7 Å from the guest). An atom of C (2.0 Å from the guest) lies off the sites, 1.43 Å from an atom of C."}, "H": {"energy, eV": 0.98, "form": "The guest lies off the sites, 1.18 Å from the nearest. Empty or shared sites: C (1.2 Å from the guest), Nb (1.4 Å from the guest), Nb (1.9 Å from the guest). An atom of C (2.0 Å from the guest) lies off the sites, 1.38 Å from an atom of C."}, "I": {"energy, eV": 0.4, "form": "The guest lies off the sites, 0.74 Å from the nearest. Empty sites: Nb (0.7 Å from the guest), Nb (2.4 Å from the guest)."}}, "hops": [{"from": "A", "to": "B", "in which": "an atom of C moves 2.02 Å", "top, eV": 2.79}, {"from": "B", "to": "C", "in which": "an atom of Nb moves 3.29 Å and an atom of C moves 1.39 Å", "top, eV": 3.44}, {"from": "C", "to": "D", "in which": "an atom of C moves 0.77 Å", "top, eV": 0.61}, {"from": "D", "to": "E", "in which": "an atom of C moves 1.1 Å", "top, eV": 1.03}, {"from": "E", "to": "F", "in which": "an atom of C moves 1.12 Å", "top, eV": 0.92}, {"from": "F", "to": "G", "in which": "the guest moves 1.36 Å", "top, eV": 0.8}, {"from": "G", "to": "H", "in which": "an atom of C moves 0.56 Å and an atom of C moves 0.55 Å", "top, eV": 1.09}, {"from": "H", "to": "I", "in which": "an atom of C moves 1.85 Å", "top, eV": 2.57}, {"from": "I", "to": "I", "in which": "the guest moves 1.69 Å", "top, eV": 0.95}, {"from": "I", "to": "H", "in which": "an atom of C moves 1.85 Å", "top, eV": 2.57}, {"from": "H", "to": "G", "in which": "an atom of C moves 0.56 Å and an atom of C moves 0.55 Å", "top, eV": 1.09}, {"from": "G", "to": "F", "in which": "the guest moves 1.36 Å", "top, eV": 0.8}, {"from": "F", "to": "E", "in which": "an atom of C moves 1.12 Å", "top, eV": 0.92}, {"from": "E", "to": "D", "in which": "an atom of C moves 1.1 Å", "top, eV": 1.03}, {"from": "D", "to": "C", "in which": "an atom of C moves 0.77 Å", "top, eV": 0.61}, {"from": "C", "to": "B", "in which": "an atom of Nb moves 3.29 Å and an atom of C moves 1.39 Å", "top, eV": 3.44}, {"from": "B", "to": "A", "in which": "an atom of C moves 2.02 Å", "top, eV": 2.79}]}, "notes_on_the_results": {"doubts": ["In PBEsol and RPBE, unlike r²SCAN, this ideal crystal would gain by forming vacancies or its elements at any chemical potentials, so they have no values at the limits. In PBEsol that may come only from a slight distortion of the perfect supercell."]}, "run_times": ["r²SCAN relaxation of the perfect supercell, in our DFT code (128 atoms): 99 s on 16 vCPUs (AMD EPYC).", "r²SCAN single points at the full cutoff, on the fine mesh with a search for lower electronic states, and on the coarse mesh, in our DFT code, 6 runs (127 to 128 atoms): 38 to 49 s each on one H100.", "single points in PBEsol, RPBE, optB86b-vdW, in our DFT code, 4 runs (127 to 128 atoms): 10 to 26 s each on one H100.", "relaxations of a reference crystal or molecule in each functional, in our DFT code, 8 runs (1 to 8 atoms): 7 to 19 s each on 8 vCPUs (AMD EPYC, AMD EPYC 9755).", "a search for forms and paths with the learned potential PET-OMat-S 1.0, which only proposes structures (127 atoms): 1,962 s on 8 vCPUs (Intel Xeon).", "a stretch of the search for the lowest path, which is many r²SCAN relaxations and elastic bands, in our DFT code, 2 runs (127 atoms): 360 to 855 s each on one H100.", "a search for forms and paths with the learned potential PET-MAD-S 1.6, which only proposes structures (127 atoms): 5,502 s on 8 vCPUs (AMD EPYC).", "a search for single sites' forms with the learned potential PET-OMat-S 1.0, which only proposes structures, 2 runs (127 to 128 atoms): 61 to 439 s each on 4 vCPUs (AMD EPYC, Intel Xeon).", "r²SCAN relaxations of one site, in our DFT code, 2 runs (127 to 128 atoms): 134 to 807 s each on 8 vCPUs (AMD EPYC, AMD EPYC 9755)."]}